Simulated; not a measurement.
{"formula": "SrCaGa4O8", "space_group": "Imm2", "property": "orbital make-up of the electronic states", "method": {"name": "r²SCAN, with Löwdin's projections of the states", "program": "our DFT code", "known_error": "In our tests on 61 crystals, our DFT code and VASP agreed within 0.05 eV on a centre and 1 point on a share nine times in ten, but another choice of orbitals often changes a share by 10 to 60% of itself, and typically moves a centre by 0.1 eV, or by 0.3 for an early metal's d and 0.7 for a metal's p."}, "notes": ["Our DFT code projects the states on free atoms' orbitals, made orthogonal by Löwdin's method, and our own script averages over energy, so counts and shares are approximate.", "A shell's centre is the mean energy of the middle 80% of its filled states, over all its element's atoms, and its marks are the means around their 10% and 90% points. Its count includes its share of the bonds, so a formally empty shell has one too.", "What a shell has below the lowest energy that is counted, as in the 2s bands of N, O and F, is left out, so its count can be short.", "Energies are from the valence-band top, and states are counted down to −12 eV, or −17 for Ga 4s. A shell may have gaps between its marks, so its centre is a mean and needn't be a level. Weight in a distant band can pull a mark far out, and the centre too.", "The shares of the highest filled and the lowest empty state are means over any states that are degenerate with them. Those within 0.3 eV can differ, since a flatter band nearby can outweigh that state.", "The empty d shells of Sr and Ca are projected on for the shares, and not for the counts.", "The d shells of Sr and Ca are wide enough to take in part of the neighbours' states, so their weight in the filled states can be too high.", "The remaining notes are on the crystal's structure and ground state.", "The gap in r²SCAN is typically 20 to 30% too narrow, by our tests."], "caution": "Some of these results are doubtful; see the notes after them.", "structure": {"cell": {"a": 8.135, "b": 9.25, "c": 5.165}, "sites": [["Sr", "2a", 0, 0, 0], ["Ca", "2b", 0, 0.5, 0.4886], ["Ga", "8e", 0.2153, 0.1641, 0.4809], ["O", "4c", 0.3141, 0, 0.3429], ["O", "4d", 0, 0.1611, 0.3859], ["O", "8e", 0.231, 0.16, 0.8367]], "relaxed_in": "r²SCAN", "starting_structure": "a calculated one from the Open Quantum Materials Database"}, "values": {"filled_shells": {"Ga 4s": {"electrons_per_atom": 0.5, "centre_eV": -5.25, "lower_mark_eV": -6.8, "upper_mark_eV": -3.5}, "Ga 4p": {"electrons_per_atom": 0.8, "centre_eV": -3.01, "lower_mark_eV": -4.9, "upper_mark_eV": -1.5}, "O 2p": {"electrons_per_atom": 5.1, "centre_eV": -1.85, "lower_mark_eV": -4.6, "upper_mark_eV": -0.4}}, "shares_within_0.3_eV_of_the_valence_band_top_percent": {"O 2p": 96, "Ga 4p": 1, "Sr 4d": 1, "the rest": 2}, "shares_within_0.3_eV_of_the_conduction_band_bottom_percent": {"Ga 4s": 22, "O 2p": 10, "Ga 4p": 3, "Ca 3d": 1, "the rest": 63}, "shares_of_the_highest_filled_state_percent": {"O 2p": 96, "Ca 3d": 1, "Ga 4p": 1, "the rest": 2}, "shares_of_the_lowest_empty_state_percent": {"Ga 4s": 22, "O 2p": 7, "Ga 4p": 2, "Ca 3d": 1, "the rest": 68}}, "ground_state": {"method": "r²SCAN", "program": "our DFT code", "energy_above_hull_meV_per_atom": 64, "magnetic_order": "none"}, "notes_on_the_results": {"notes": ["The rest of the states lies in shells that aren't named, such as most elements' outer s, or in no orbital, as between the atoms. At the conduction-band bottom it is so large that the named shells are a poor description. Most metals' empty p shells aren't projected on, so their neighbours' counts and shares take in part of that weight."]}, "run_times": {"this_property": ["Our DFT code, r²SCAN single point with density of states, 2 runs (14 atoms, 6×6×6 k-mesh, 12×12×12 k-mesh for the density of states): 41 to 59 s each on 16 vCPUs (AMD EPYC).", "Of these, the runs added for the analysis of the shells (methods run: r²SCAN) used 11 vCPU-minutes.", "Of these, the runs added for the analysis of the band edges (methods run: r²SCAN) used 16 vCPU-minutes.", "A calculation may also rest on runs that weren't added for it."]}}